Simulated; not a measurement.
{"formula": "NaCl", "space_group": "Fm-3m", "property": "a first look at the phonon spectrum and its stability", "method": {"name": "harmonic phonons in a learned potential, starting from the crystal as relaxed in r²SCAN", "program": "the learned potential PET-OMat", "settings": {"potential": "PET-OMat"}, "run_in": "PET-OMat", "by_quantity": ["standard entropy: PET-OMat, harmonic, on a structure that the potential relaxed and DFT didn't, at 298 K", "heat capacity: PET-OMat, harmonic, at constant volume, on a structure that the potential relaxed and DFT didn't, at 298 K", "highest phonon at Γ without LO–TO splitting: PET-OMat, harmonic, on a structure that the potential relaxed and DFT didn't"], "in_general": "The potential, and not DFT, relaxes the crystal. Force constants come from moving each atom in a supercell. A potential has no electric fields or spins, so the LO–TO splitting is missing. In PET-MAD, 14 of 217 non-magnetic crystals known at room temperature have imaginary modes, and nine in ten of the stable ones' entropies lie within 8% of measured ones (CRC Handbook; Robie and Hemingway, 1995). The potential gives the forces, and no DFT is run. Our own scripts relax the crystal, and find the force constants and frequencies at the calculated wavevectors. phonopy interpolates, and the scripts sum over its modes."}, "notes": ["Dispersion: every mode's frequency in cm⁻¹ along three lines from Γ, in the reciprocal axes of the conventional cell, up to the wave that doubles the primitive cell. A point with * is interpolated."], "values": {"has_no_imaginary_phonon_by_a_learned_potential": true, "lowest_optical_phonon_at_Γ_(negative_if_imaginary)_by_a_learned_potential_in_cm⁻¹": 153, "highest_phonon_at_Γ_without_the_LO_shift_by_a_learned_potential_in_cm⁻¹": 153, "lowest_phonon_among_the_waves_that_double_the_cell_(negative_if_imaginary)_by_a_learned_potential_in_cm⁻¹": 86, "most_imaginary_phonon_(negative_or_0_if_there_is_none)_by_a_learned_potential_in_cm⁻¹": 0, "top_of_the_phonon_spectrum_by_a_learned_potential_in_cm⁻¹": 238, "mean_phonon_frequency_by_a_learned_potential_in_cm⁻¹": 135, "ratio_of_the_lowest_phonon_gap's_upper_edge_to_its_lower_(1_if_there_is_no_gap)_by_a_learned_potential": 1, "zero-point_energy_by_a_learned_potential_in_meV_per_atom": 25.2, "vibrational_entropy_at_298_K_by_a_learned_potential_in_J/(K·mol_of_atoms)": 37.2, "harmonic_heat_capacity_at_298_K_by_a_learned_potential_in_J/(K·mol_of_atoms)": 24.0}, "structure": {"cell": {"a": 5.606}, "sites": [["Na", "4a", 0, 0, 0], ["Cl", "4b", 0.5, 0.5, 0.5]], "relaxed_in": "r²SCAN", "starting_structure": "a measured one from the Crystallography Open Database"}, "notes_on_the_results": {"notes": ["Harmonic phonons in the learned potential PET-OMat, which learned PBE, from moving each atom in a supercell at least 16 Å across. The potential itself relaxed the crystal, to 23.05 Å³ per atom, and every value here is for that structure, which DFT didn't relax. The potential has no electric fields, so a polar insulator's LO–TO splitting is missing, and the top of its spectrum may be too low.", "Stability: no mode is imaginary at the wavevectors that were calculated, and the interpolation finds none between them, though it can miss a weak instability to a uniform strain.", "At Γ the optical modes are at 153 (×3) cm⁻¹. The whole spectrum's top is 238 cm⁻¹.", "On the zone's boundary, where a wave doubles the cell, the lowest mode at each point is 86 cm⁻¹ at X and 109 cm⁻¹ at L. The softest has 52% of its kinetic energy on Cl and 48% on Na, and moves the atoms mostly across the wavevector. Na moves furthest.", "The spectrum has no gap wider than 6 cm⁻¹.", "The mean frequency is 135 cm⁻¹. By element it is 141 for Na and 129 for Cl. At 298 K the root-mean-square displacement along one axis is 0.153 Å for Na and 0.137 Å for Cl.", "The zero-point energy is 25.2 meV per atom, and the vibrational free energy, with it, is −35 meV per atom at 298 K, −181 at 600 K and −435 at 1000 K. At 298 K the entropy is 37.2 and the heat capacity at constant volume 24.0 J/(K·mol of atoms), which is 96% of 3R. These leave out anharmonicity, thermal expansion and any part of the electrons or spins.", "Along (ζ, 0, 0), ζ = 0: 0 (×3), 153 (×3); ζ = 1/4*: 36 (×2), 67, 159 (×2), 186; ζ = 1/2: 63 (×2), 125, 157 (×2), 200; ζ = 3/4*: 81 (×2), 156 (×2), 160, 164; ζ = 1: 86 (×2), 133, 161 (×2), 174.", "Along (ζ, ζ, 0), ζ = 0: as above; ζ = 1/4*: 53, 54, 90, 143, 163, 215; ζ = 1/2: 95, 107, 127, 146, 161, 194; ζ = 3/4*: 97, 120, 127, 152, 165, 168; ζ = 1: 86 (×2), 133, 161 (×2), 174.", "Along (ζ, ζ, ζ), ζ = 0: as above; ζ = 1/8*: 34 (×2), 58, 152 (×2), 192; ζ = 1/4: 66 (×2), 107, 146 (×2), 235; ζ = 3/8*: 94 (×2), 134 (×2), 144, 229; ζ = 1/2: 109 (×2), 126 (×2), 171, 204."]}, "run_times": {"this_calculation": ["The learned potential PET-OMat, relaxation, and finite-displacement phonons in a supercell (128 atoms, 12 displacements): 13 s on 4 vCPUs (AMD EPYC).", "phonopy, phonon spectrum and thermal properties from given force constants (2 atoms): 2 s on 4 vCPUs (AMD EPYC).", "phonopy, phonon dispersion from given force constants (2 atoms): 2 s on 4 vCPUs (AMD EPYC).", "Together these used 68 vCPU-seconds."]}}